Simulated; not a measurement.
{"formula": "Pd2MnGa", "space_group": "I4/mmm", "property": "magnetic ground state among collinear orders", "method": {"name": "r²SCAN", "program": "dft", "known_error": "On metals of V to Ni other than oxides and halides in our tests, it told rightly whether a magnet has a net moment or is an antiferromagnet in 82 of 96, made strong magnets' net moments 14% too large on average, and gave moments to 13 of 22 that have no magnetic order. Its competing phases and elements may have used any of our builds. Put on one zero, their energies agreed within 0.13 meV per atom in nine of ten, but about one magnetic run in fifty ended in another state."}, "notes": ["The moments are spins alone, and a site's is that within a sphere whose radius is about 0.4 of its atom's shortest bond.", "Plain r²SCAN's moments in the antiferromagnetic metals that we tested were about right where the measured ones are large, but 1 to 2 μB too high where those are about 2 μB or less. Plain r²SCAN also gives moments, small or large, to many metals that have no magnetic order."], "caution": "Some of these results are doubtful; see the notes after them.", "values": {"magnetic_order": "antiferromagnetic", "kind_of_order_is_decided_in_this_method": true, "net_moment_μB_per_formula_unit": 0.0, "site_moments_μB": {"Mn": [4.11, -4.11]}, "list_of_orders": [{"order": "the ground state's order (spins opposed in half of the Mn–Mn pairs at 4.30 Å, all at 4.49 Å and all at 5.80 Å)", "energy_meV_per_magnetic_atom": -10.3}, {"order": "parallel spins", "energy_meV_per_magnetic_atom": 0}, {"order": "spins opposed in half of the Mn–Mn pairs at 4.30 Å, none at 4.49 Å and all at 5.80 Å", "energy_meV_per_magnetic_atom": 28}, {"order": "spins opposed in half of the Mn–Mn pairs at 4.30 Å, half at 4.49 Å and none at 5.80 Å", "energy_meV_per_magnetic_atom": 42}, {"order": "spins opposed in all of the Mn–Mn pairs at 4.30 Å, none at 4.49 Å and none at 5.80 Å", "energy_meV_per_magnetic_atom": 54}]}, "structure": {"cell": {"a": 4.489, "c": 5.805}, "sites": [["Pd", "4d", 0, 0.5, 0.25], ["Mn", "2a", 0, 0, 0], ["Ga", "2b", 0, 0, 0.5]], "relaxed_in": "r²SCAN", "starting_structure": "a calculated one from the Alexandria database"}, "ground_state": {"method": "r²SCAN", "program": "dft", "energy_above_hull_meV_per_atom": 11}, "notes_on_the_results": {"notes": ["By their coarse meshes of k-points, the list's energies can be several meV off.", "The crystal's relaxation began in space group Pmmn with 8 atoms in the primitive cell, and ended within 0.03 Å of the higher symmetry of space group I4/mmm.", "Spins are opposed in half of the Mn–Mn pairs at 4.30 Å and in all at 4.49 Å. The spins form (111) layers 1.4 Å apart, two up and two down.", "This is the lowest state found from 13 collinear starts. The list's distances and energies, per Mn, are from rougher runs with fewer k-points, on one structure close to the final one. With the two compared states relaxed and with the full k-points, this state lies 5.2 meV per Mn below parallel spins. The list leaves out further states, from +45 up."]}}